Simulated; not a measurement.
{"formula": "CaPdAg2", "space_group": "Cmcm", "property": "plasma frequency and Fermi velocity", "method": {"name": "r²SCAN", "program": "The DFT code and BoltzTraP2 26.3.1", "known_error": "In our tests on 28 metals, its plasma frequencies missed the measured ones by 13% in the median and were mostly too high, most of all in the magnets Fe and FeSn, at 1.7 and 2.6 times the measured."}, "notes": ["BoltzTraP2 interpolated the bands from 1475 irreducible k-points. The sums over the Fermi surface are at 300 K, without spin–orbit coupling. The plasma frequency is Drude's, unscreened. All electrons are taken to have one mean free path λ, which isn't calculated. Correlations that make electrons heavier are left out."], "structure": {"cell": {"a": 4.41, "b": 9.87, "c": 7.521}, "sites": [["Ca", "4c", 0, 0.0731, 0.25], ["Pd", "4c", 0, 0.7821, 0.25], ["Ag", "8f", 0, 0.3635, 0.0576]], "relaxed_in": "r²SCAN", "starting_structure": "a calculated one from the Alexandria database"}, "values": {"plasma_frequency_eV": 4.71, "rms_fermi_velocity_1e5_m_per_s": 7.4, "resistivity_times_mean_free_path_1e-16_ohm_m2": 17.2, "lowest_plasma_frequency_eV": 4.24, "highest_plasma_frequency_eV": 5.17, "resistivity_times_mean_free_path_along_best_axis_1e-16_ohm_m2": 14.5, "resistivity_times_mean_free_path_along_worst_axis_1e-16_ohm_m2": 21.6}, "ground_state": {"method": "r²SCAN", "program": "dft", "energy_above_hull_meV_per_atom": 41, "magnetic_order": "none"}, "notes_on_the_results": {"notes": ["The plasma frequency is 5.17 eV along c, 4.67 along a and 4.24 along b, with a root mean square of 4.71. On their own k-mesh, these sums have 0.32 states per eV and atom at the Fermi level.", "The resistivity times λ is 14.5 × 10⁻¹⁶ Ω m² along c, 16.9 along a and 21.6 along b, with a harmonic mean of 17.2."]}, "run_times": {"this_property": ["r²SCAN single point with band energies (8 atoms, 288 k-points, bands at 90 k-points): 29 s on 4 vCPUs (AMD EPYC).", "r²SCAN single point with band energies, 7 runs (8 atoms, 288 k-points): from 14 s to 20 s (both of those: bands at 320 k-points) on 16 vCPUs (AMD EPYC), summing to 2.0 min.", "BoltzTraP2, band interpolation and Boltzmann transport, 4 runs (8 atoms): from 16 s (4 bands, 90 irreducible k-points) to 35 s (5 bands, 1,475 irreducible k-points) on 4 vCPUs (AMD EPYC), summing to 85 s.", "Together these used 39 vCPU-minutes."]}}